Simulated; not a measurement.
{"property": "XPS core-level shifts at a defect", "host": "monoclinic HfO₂", "formula": "HfO2", "space_group": "P2_1/c", "defect": "Y on a site of Hf next to a vacancy of O", "symbol": "Y_Hf–v_O(-1)", "charge": -1, "series": ["Core-level shifts of Y in monoclinic HfO₂", "Core-level shifts of the host's atoms around a guest on a site of Hf next to a vacancy of O in monoclinic HfO₂"], "method": "Every value is calculated by DFT, and not measured, in the plane-wave PAW program VASP 6.6.1. The cell has 144 sites, on a lattice from r²SCAN in our DFT code, with one mean-value k-point, a cutoff of 410 eV and the PAW files Hf_sv_GW, O and Y_sv. The start is the lowest state of this charge in an earlier search of many sites, shapes and spins, in r²SCAN and HSE06. Its relaxation is in the meta-GGA r²SCAN, as a closed shell. That state's bonds, charges and core levels are used to choose at most three atoms, within 5.5 Å of the defect. On that structure, r²SCAN, the screened hybrid HSE06 and the GGA PBEsol give each one's binding energy as the difference of two total energies (ΔSCF), without and with a whole core hole. Its electron leaves the cell, the valence electrons relax, and the atoms and the other core electrons are held. The hole has no spin, and there is no spin–orbit coupling. Such an energy holds a constant of the PAW file, so only its shift is given, from a reference in the same supercell. Our own code aligns each cell with the perfect one by its far atoms' core levels, and takes out the potential of a charged defect's images, as Kumagai and Oba's point charges (Phys. Rev. B 89, 195205) in the crystal's calculated static permittivity. Bader charges are from critic2, with the smooth valence density summed in the whole density's basins, so they can differ from all-electron ones. The warm-ups start from neutral atoms' density, which in a charged cell draws a harmless warning from VASP's mixer (BRMIX).", "definitions": "A positive shift is to a higher binding energy. It's that between two peaks of one sample, with one Fermi level, in the limit of few defects. A defect that moves the Fermi level also moves all the peaks together, which isn't counted. A charged defect's own potential is counted, with no screening by free carriers or by a nearby defect of the other sign. The initial-state part is from the Kohn–Sham core level in the ground state, and the screening part is the rest, which is negative where the electrons screen the hole better than at the reference. The final state is the one that an SCF with a closed shell reached, and there are no satellites, widths or intensities. Few atoms lie beside a dilute defect, so a shift doesn't show that its peak could be seen. A small v is a vacancy.", "lab_check": "This method missed its lab check, whose mark was a mean miss of 25%. On 36 shifts of a host's atom with one or two known bonds changed, r²SCAN's mean miss was 0.63 eV, or 56% of the measured shifts' mean size (59% in HSE06 and 52% in PBEsol). Of the 34 that were measured at 0.3 eV or more, it gave 33 the right sign and 1 almost no shift, but it gave the smaller shift of Si–H in silicon the wrong sign. All are lines of O, C, Si, Ge or As, so no metal's line was checked, and none was measured at a lone defect in a bulk crystal. They are of the same bond at a surface, at an interface or in a film, where its strain, screening and charge differ. Our shift was too large in 13 of the 14 where our defect was charged (mostly O–H), and too small in 15 of the 22 where it was neutral. On 6 shifts between two forms of a guest, mostly in heavily doped or implanted samples, r²SCAN's mean miss was 2.55 eV (89%), with every sign right. Most of that miss is from two shifts in SiO₂ between forms of opposite charge, which it made about 2.5 times too large.", "known_error": "In our tests in r²SCAN, a cell about twice as large moved 35 shifts at 16 charged defects by a mean 0.02 eV (1.5% of their mean size) and at most 0.08, and 12 shifts at 6 neutral ones by a mean 0.04 eV (6%) and at most 0.15, at a deep defect in silicon. A cutoff of 600 eV with harder PAW files for the light elements moved 20 shifts by a mean 0.01 eV (0.7%). Like atoms' core levels in the perfect cells differ by up to 0.04 eV, and mostly by under 0.01, so a shift of under 0.1 eV means little. Searching 61 defects again, with three times the random moves, found a lower state at 7 of their 183 stable charges (4%).", "notes": ["Any electrons in the empty site are counted in its neighbours' Bader charges, and can be shared out unevenly among like atoms, so only their sum is reliable.", "In our tests on a few gas molecules, this PAW file for Hf, with its frozen core, made Hf 4f shifts from the HfO₂ molecule's line about 0.3 eV (19%) larger than all-electron ΔSCF's in PySCF."], "lines": [{"line": "Y 3d", "atom": "Y1", "which": "the defect's own Y", "neighbours_in_r²SCAN": "6 O at 2.16 to 2.40 Å", "Bader_charge_in_r²SCAN_e": 2.1, "against": "the line of Y_Hf(-1) in the same crystal", "shift_eV": {"r²SCAN": -0.26, "HSE06": -0.28, "PBEsol": -0.22}, "agreement_between_methods": "The three methods agree on the sign. They span 0.06 eV, or 24% of their mean size.", "parts_in_r²SCAN_eV": {"initial_state": 0.21, "screening": -0.47}, "alignment_and_images_included_in_r²SCAN_eV": -0.03, "reference_sites_in_r²SCAN": [{"neighbours": "7 O at 2.16 to 2.35 Å", "Bader_charge_e": 2.23}]}, {"line": "O 1s", "atom": "O4", "which": "the O whose bonds the defect changes most, or one of several such, which is on or near a site of its own, 2.2 Å from the nearest part of the defect", "neighbours_in_r²SCAN": "2 Hf at 1.99 to 2.09 Å and 1 Y at 2.16 Å", "Bader_charge_in_r²SCAN_e": -1.32, "against": "the line of O on the same kind of site in the perfect crystal", "shift_eV": {"r²SCAN": -0.6, "HSE06": -0.62, "PBEsol": -0.57}, "shift_from_the_mean_line_of_all_its_sites_eV": {"r²SCAN": -0.84, "HSE06": -0.88, "PBEsol": -0.81}, "agreement_between_methods": "The three methods agree on the sign. They span 0.05 eV, or 8% of their mean size.", "parts_in_r²SCAN_eV": {"initial_state": -0.6, "screening": 0.0}, "alignment_and_images_included_in_r²SCAN_eV": -0.26, "reference_sites_in_r²SCAN": [{"share": 0.5, "neighbours": "4 Hf at 2.14 to 2.25 Å", "Bader_charge_e": -1.35, "shift_from_the_mean_eV": 0.24}, {"is_this_atom's": true, "share": 0.5, "neighbours": "3 Hf at 2.04 to 2.14 Å", "Bader_charge_e": -1.29, "shift_from_the_mean_eV": -0.24}]}, {"line": "Hf 4f", "atom": "Hf2", "which": "the Hf whose bonds the defect changes most, or one of several such, which is on or near a site of its own, 2.0 Å from the nearest part of the defect", "neighbours_in_r²SCAN": "6 O at 2.05 to 2.36 Å", "Bader_charge_in_r²SCAN_e": 2.01, "against": "the line of Hf in the perfect crystal", "shift_eV": {"r²SCAN": -0.78, "HSE06": -0.81, "PBEsol": -0.61}, "agreement_between_methods": "The three methods agree on the sign. They span 0.20 eV, or 27% of their mean size.", "parts_in_r²SCAN_eV": {"initial_state": -0.34, "screening": -0.44}, "alignment_and_images_included_in_r²SCAN_eV": -0.25, "reference_sites_in_r²SCAN": [{"neighbours": "7 O at 2.04 to 2.25 Å", "Bader_charge_e": 2.65}]}], "structure_in_r²SCAN": {"shape": "One Y lies on a 7-fold site of Hf, with 6 O at 2.16 to 2.40 Å. A 3-fold site of O is empty, 1.94 Å from the Y. The empty site of O is of kind 2 of 2, which has 3 Hf at 2.04 to 2.14 Å in the perfect crystal.", "largest_force_eV_per_Å": 0.03, "triplet_above_the_closed_shell_at_this_structure_and_k_point_eV": 1.11, "nearest_and_most_shifted_atoms": {"columns": "atom, x, y and z (Å from the defect's middle), Bader charge (e), and initial-state shift (eV; Hf 4f, O 1s and Y 3d) from its own site in the perfect crystal, or for one of the defect's own atoms from its reference", "rows": ["Y1 -0.823 0.494 -0.145 +2.10 +0.21", "Hf2 1.960 -1.946 -0.501 +2.01 -0.34", "Hf3 1.573 0.139 2.067 +2.19 -0.62", "O4 0.317 2.171 -0.887 -1.32 -0.60", "O5 -1.629 -0.976 -1.616 -1.37 -0.42", "O6 -0.106 1.231 1.841 -1.32 -0.42", "O7 -2.058 -1.044 1.098 -1.36 -0.34", "O8 -2.516 1.726 0.902 -1.36 -0.45", "O9 -2.073 1.660 -1.826 -1.36 -0.45", "O10 3.128 -0.972 1.078 -1.37 -0.06", "O11 1.193 -1.285 -2.366 -1.32 -0.02", "O12 0.249 -3.043 -0.797 -1.31 -0.10", "O13 0.394 -1.372 2.750 -1.31 -0.09", "O14 2.661 1.724 0.851 -1.36 -0.20", "O15 3.545 -0.891 -1.525 -1.36 -0.14", "Hf16 -3.144 -2.021 -0.564 +2.64 -0.21"]}, "references": {"Y_Hf(-1)": "One Y lies on a 7-fold site of Hf, with 7 O at 2.16 to 2.35 Å."}, "primitive_cell_Å": ["5.1136 0.0000 -0.0068", "0.0000 5.1816 0.0000", "-0.8647 0.0000 5.2237"], "supercell_matrix": [[-1, 2, -1], [1, 2, 1], [2, -1, -1]], "nearest_image_Å": 12.4}, "run_times": ["r²SCAN relaxation in VASP, with core levels and a triplet's single point, 2 runs (143 to 144 atoms): 778 to 783 s each on 16 vCPUs (AMD EPYC, Intel Xeon).", "r²SCAN relaxation of the perfect cell in VASP, with core levels and Bader charges (144 atoms): 341 s on 16 vCPUs (AMD EPYC).", "r²SCAN single point in VASP, and its Bader charges in critic2, 3 runs (143 to 144 atoms): 262 to 302 s each on 16 vCPUs (AMD EPYC, Intel Xeon).", "r²SCAN single points without a core hole and with each, in VASP, from a semilocal warm-up, 4 runs (143 to 144 atoms): 554 to 1,011 s each on 16 vCPUs (AMD EPYC).", "HSE06 single point without a core hole, in VASP, from a semilocal warm-up, 3 runs (143 to 144 atoms): 1,096 to 1,991 s each on 16 vCPUs (Intel Xeon).", "HSE06 single point with a core hole, in VASP, from a semilocal warm-up, 7 runs (143 to 144 atoms): 1,254 to 1,716 s each on 16 vCPUs (AMD EPYC, Intel Xeon).", "PBEsol single points without a core hole and with each, in VASP, from a semilocal warm-up, 4 runs (143 to 144 atoms): 370 to 757 s each on 16 vCPUs (AMD EPYC).", "PBEsol single point without a core hole, in VASP, from a semilocal warm-up (144 atoms): 222 s on 16 vCPUs (AMD EPYC)."]}